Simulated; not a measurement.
{"formula": "La4YN5", "space_group": "I4", "property": "Seebeck coefficient against doping and temperature", "of": {"carriers": "electrons"}, "method": {"name": "Boltzmann equation at a constant relaxation time, on r²SCAN's bands with spin–orbit coupling", "program": "The DFT code and BoltzTraP2 26.3.1", "known_error": "In our tests on 18 doped crystals with gaps under 1 eV in r²SCAN, it missed 76 measured coefficients by 24 μV/K in the median, and nine in ten by under 100."}, "notes": ["BoltzTraP2 interpolated the bands from 299 k-points that symmetry leaves distinct, and misses further points near the edges by about 1 meV.", "The undoped values hang on the gap, and the coefficient above all on the assumption that electrons and holes have the same relaxation time. At 300 K they hold only for a perfect crystal, since a real one's defects can outnumber so few carriers.", "Each mass is that of one parabolic band with as many electrons and the same conductivity or Seebeck coefficient. Those are of the electrons alone, and count the undoped crystal's own among them.", "The values without an axis are for grains of all orientations side by side.", "While one sign of carrier conducts, the coefficient depends on how the relaxation time changes with energy, and not on its length. The second set of values has scattering in proportion to the density of states, which in doped crystals missed measurements by more, nearly always falling short, and sometimes had the wrong sign.", "The highest power factor is sought among the dopings of 10¹⁷ to 10²¹ per cm³ that give the coefficient the carriers' own sign, and leave the Fermi level within 0.5 eV of the gap.", "Doping only moves the Fermi level in the static crystal's bands, which is crude at 10²¹ per cm³. Phonon drag and polarons are left out, and whether the crystal can be so doped or so heated isn't calculated."], "caution": "Some of these results are doubtful; see the notes after them.", "structure": {"cell": {"a": 8.135, "c": 5.432}, "sites": [["La", "8c", 0.1026, 0.2982, 0], ["Y", "2a", 0, 0, 0.4945], ["N", "2a", 0, 0, 0.0728], ["N", "8c", 0.0954, 0.2893, 0.5419]], "relaxed_in": "r²SCAN", "starting_structure": "a calculated one from the Alexandria database"}, "values": {"net_doping_per_cm3": [1e+18, 1e+19, 1e+20, 1e+21], "seebeck_coefficient_microvolt_per_K": {"300 K": [-368, -182, -56, null], "600 K": [-326, -265, -105, null], "900 K": [-155, -230, -146, null]}, "seebeck_coefficient_with_scattering_by_density_of_states_microvolt_per_K": {"300 K": [-315, -136, -30, null], "600 K": [-369, -214, -64, null], "900 K": [-276, -237, -96, null]}, "seebeck_coefficient_by_axis_microvolt_per_K": {"a": {"300 K": [-367, -181, -55, null], "600 K": [-368, -265, -104, null], "900 K": [-227, -257, -145, null]}, "c": {"300 K": [-376, -190, -62, null], "600 K": [32, -266, -116, null], "900 K": [237, 4, -155, null]}}, "conductivity_over_relaxation_time_1e18_per_ohm_m_s": {"300 K": [0.097, 0.94, 8.0, null], "600 K": [0.14, 0.87, 7.7, null], "900 K": [0.77, 1.2, 7.4, null]}, "conductivity_over_relaxation_time_by_axis_1e18_per_ohm_m_s": {"a": {"300 K": [0.14, 1.3, 11, null], "600 K": [0.18, 1.2, 11, null], "900 K": [0.97, 1.6, 10, null]}, "c": {"300 K": [0.019, 0.19, 1.8, null], "600 K": [0.042, 0.19, 1.8, null], "900 K": [0.36, 0.36, 1.8, null]}}, "undoped_seebeck_coefficient_microvolt_per_K": {"300 K": -362, "600 K": -191, "900 K": -138}, "undoped_seebeck_coefficient_with_scattering_by_density_of_states_microvolt_per_K": {"300 K": -763, "600 K": -406, "900 K": -280}, "undoped_seebeck_coefficient_by_axis_microvolt_per_K": {"a": {"300 K": -540, "600 K": -295, "900 K": -218}, "c": {"300 K": 542, "600 K": 341, "900 K": 263}}, "undoped_conductivity_over_relaxation_time_1e18_per_ohm_m_s": {"300 K": 0.00032, "600 K": 0.09, "900 K": 0.74}, "undoped_conductivity_over_relaxation_time_by_axis_1e18_per_ohm_m_s": {"a": {"300 K": 0.00041, "600 K": 0.11, "900 K": 0.93}, "c": {"300 K": 0.00016, "600 K": 0.044, "900 K": 0.36}}, "undoped_carriers_of_each_sign_per_cm3": {"300 K": 2500000000000000.0, "600 K": 7.8e+17, "900 K": 7.1e+18}, "fermi_level_above_the_conduction_band_bottom_eV": {"300 K": [-0.05, 0.03, 0.18, null], "600 K": [-0.13, -0.02, 0.17, null], "900 K": [-0.11, -0.06, 0.15, null]}, "conductivity_mass_in_electron_masses": {"300 K": [0.29, 0.3, 0.35, null], "600 K": [0.32, 0.33, 0.36, null], "900 K": [0.35, 0.35, 0.38, null]}, "seebeck_mass_in_electron_masses": {"300 K": [0.38, 0.38, 0.41, null], "600 K": [0.39, 0.39, 0.41, null], "900 K": [0.41, 0.41, 0.42, null]}, "highest_power_factor_over_relaxation_time_1e10_W_per_m_K2_s": {"300 K": 3.3, "600 K": 8.8, "900 K": 16}, "doping_at_that_power_factor_per_cm3": {"300 K": 2e+19, "600 K": 6e+19, "900 K": 1e+20}, "seebeck_coefficient_at_that_power_factor_microvolt_per_K": {"300 K": -134, "600 K": -137, "900 K": -129}, "gap_of_these_bands_eV": 0.46}, "ground_state": {"method": "r²SCAN", "program": "dft", "energy_above_hull_meV_per_atom": 31, "magnetic_order": "none"}, "notes_on_the_results": {"notes": ["The undoped crystal's own electrons and holes change the coefficient by 10 μV/K or more up to 10¹⁸ per cm³ at 600 K and up to 10¹⁹ at 900 K, and the second set's often at heavier doping and lower temperature too. Those values hang on the gap, and on giving electrons and holes the same relaxation time. r²SCAN usually makes a gap too narrow. HSE06 gives these bands a gap of 0.92 eV.", "The bands have a gap of 0.46 eV, against a gap of 0.55 eV without spin–orbit coupling. r²SCAN puts empty f bands too low and filled ones too high, so these results would be unreliable if the narrow f bands of La lay near a band edge, which this calculation doesn't tell.", "Within 0.3 eV of their bottom, the conduction bands have minima at the zone-boundary point k = (1, 0, 0) (one valley). Here k is in the reciprocal axes of the conventional cell. Valleys with a barrier of under 15 meV between them count as one.", "A null Seebeck coefficient at one doping is where the Fermi level would lie over 0.5 eV beyond the gap, which wasn't calculated.", "The remaining notes are on the crystal's structure and ground state.", "At its size, the gap in r²SCAN is typically 20 to 40% too narrow, by our tests, and can be under half the real one."]}, "run_times": {"this_property": ["r²SCAN+SOC single point with band energies, 3 runs (10 atoms, 96 k-points): from 27 s (bands at 42 k-points) to 94 s (bands at 157 k-points) on 16 vCPUs (Intel Xeon), summing to 2.5 min.", "BoltzTraP2, band interpolation and Boltzmann transport (10 atoms, 22 bands, 299 irreducible k-points): 10 s on 4 vCPUs (Intel Xeon).", "BoltzTraP2, band interpolation and search for valleys (10 atoms, 22 bands, 299 irreducible k-points): 4 s on 4 vCPUs (Intel Xeon).", "Together these used 41 vCPU-minutes."]}}